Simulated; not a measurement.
{"material": "amorphous Si₄₇Hf₃₂Y₂₁ oxide", "nominal_atomic_percent": {"Hf": 11.05, "O": 65.46, "Si": 16.23, "Y": 7.25}, "how_its_cells_were_made": "The learned potential PET-MAD-S 1.6 cooled 6 melts of about 100 atoms (starting temperature 4300 to 4500 K) at 94 to 99 K/ps, with its pressure corrected to DFT's, to 45% of their starting temperature, and then to 300 K in a few ps. VASP, in r²SCAN+rVV10 without spin, then relaxed each glass's atoms and volume at 0 K. Springs kept the hot anions from pairing. So fast a quench leaves more disorder than a real glass has, and the composition may really crystallise or unmix.", "cell": "Number 2 of 6. One cell's values scatter about the glass's.", "atoms_in_the_cell": {"Hf": 11, "O": 63, "Si": 16, "Y": 6}, "structure": {"method": "A learned potential's quench, last relaxed in r²SCAN+rVV10 by our DFT code.", "cubic_cell_side_angstrom": 10.952, "positions_angstrom": {"Hf": [[8.92, 6.77, 10.05], [10.24, 0.15, 6.48], [9.56, 3.91, 0.81], [0.68, 6.33, 1.87], [10.87, 6.13, 4.96], [5.39, 5.45, 6.6], [0.25, 8.08, 8.25], [3.68, 7.31, 1.3], [10.68, 2.95, 3.97], [8.28, 1.34, 9.77], [7.56, 2.23, 2.49]], "O": [[7.19, 4.42, 6.33], [8.87, 6.0, 5.05], [10.74, 4.66, 2.73], [1.14, 3.37, 0.06], [9.23, 1.08, 7.98], [10.23, 8.42, 10.23], [6.11, 7.27, 6.77], [0.83, 3.66, 8.3], [8.77, 10.6, 10.67], [4.69, 9.64, 9.29], [9.6, 2.42, 2.3], [10.3, 5.85, 0.44], [4.45, 3.57, 7.18], [4.06, 7.28, 3.39], [7.9, 4.82, 1.68], [9.86, 1.89, 5.43], [7.71, 0.41, 3.22], [4.76, 0.8, 7.61], [3.8, 2.38, 3.44], [3.08, 2.05, 5.88], [9.96, 9.28, 7.14], [0.6, 7.01, 6.5], [1.18, 9.48, 3.47], [3.86, 7.09, 10.26], [10.0, 2.6, 10.13], [3.63, 2.96, 0.88], [2.76, 8.4, 5.3], [6.35, 0.56, 9.71], [9.9, 9.37, 1.74], [10.43, 7.47, 3.29], [0.54, 4.28, 5.35], [3.72, 6.12, 7.87], [5.52, 6.12, 1.51], [9.26, 7.07, 8.16], [3.19, 10.88, 4.3], [6.7, 9.67, 7.81], [5.57, 1.27, 1.77], [3.07, 4.62, 9.83], [8.17, 10.87, 5.84], [1.43, 6.65, 9.14], [8.4, 4.78, 10.0], [1.16, 10.55, 5.92], [3.58, 5.71, 5.45], [5.87, 1.95, 5.59], [6.22, 5.41, 8.54], [7.23, 7.56, 10.38], [7.89, 2.42, 0.55], [7.41, 8.89, 4.35], [5.01, 8.77, 1.5], [0.42, 10.69, 0.11], [6.33, 5.73, 4.39], [1.26, 1.29, 9.19], [1.39, 9.63, 8.85], [7.25, 2.87, 8.63], [8.1, 3.51, 4.15], [5.8, 3.63, 2.35], [9.78, 9.96, 4.26], [1.81, 7.85, 1.34], [1.33, 1.84, 3.84], [1.67, 6.39, 3.85], [2.46, 5.32, 1.33], [2.94, 0.04, 10.81], [6.01, 4.17, 10.75]], "Si": [[2.81, 1.5, 4.35], [2.95, 6.16, 9.28], [6.94, 4.27, 9.41], [2.6, 4.06, 0.31], [10.06, 9.78, 0.17], [8.16, 10.32, 4.32], [0.58, 2.71, 9.55], [10.62, 9.08, 3.14], [3.02, 6.94, 4.57], [2.06, 9.8, 4.82], [6.33, 4.78, 1.25], [1.6, 10.82, 9.95], [5.63, 10.67, 8.48], [4.61, 2.52, 2.08], [7.66, 4.93, 4.86], [4.63, 2.06, 6.57]], "Y": [[6.18, 7.56, 3.11], [7.99, 8.4, 6.64], [2.25, 4.28, 6.86], [7.84, 2.27, 6.45], [5.64, 7.67, 8.94], [4.9, 10.61, 0.36]]}}, "density": {"method": "The volume that VASP's r²SCAN+rVV10 gave after the learned potential's quench.", "known_error": "It was 4% from the measured density (root mean square) in 45 oxide glasses and dense films.", "g_per_cm3": 5.0}, "thermal_conductivity": {"method": "Calculated by the harmonic theory of Allen and Feldman, in r²SCAN+rVV10 without spin, by our plane-wave PAW DFT code. That relaxed the cell's atoms again at its volume, to 0.003 eV/Å, and found its force constants by perturbation theory, at 500 eV and Γ. They were interpolated to 4×4×4 wavevectors, with the long-ranged forces of the Born charges. A mode's diffusivity sums its couplings to the others by the heat flux, and we gave that sum's delta function a Gaussian's standard deviation of 1.3 meV, which is four spacings of the lower half of the modes. The modes have Bose–Einstein statistics, and the structure is frozen at every temperature. Anharmonicity, the long free paths of sound waves, any electrons' heat and a film's interfaces are left out.", "known_error": "It usually reads low, and it failed its check on films. For about 55 bulk oxide glasses at room temperature, it gave a median 0.8 of the measured value, and 0.65 to 1.1 for eight in ten. About a quarter of those were measured as diffusivities, which we multiplied by our own heat capacities. For 19 oxide and nitride films the median was 0.8 too, but that range was 0.5 to 1.6, and it predicted the changes between one laboratory's films no better than assuming none. In–Zn and In–Ga–Zn oxides read 0.45 to 0.75, and no oxide of Hf or Zr could be checked. Other temperatures are nearly unchecked, and the cold values can be much lower still, as Si₃N₄'s was at 100 K.", "at_300_k_w_per_m_k": 0.68, "along_x_y_and_z_at_300_k_w_per_m_k": [0.638, 0.726, 0.676], "by_temperature_w_per_m_k": {"100 K": 0.368, "150 K": 0.489, "200 K": 0.573, "250 K": 0.634, "300 K": 0.68, "400 K": 0.742, "500 K": 0.78, "600 K": 0.805}}, "dielectric_response": {"method": "Perturbation theory in r²SCAN+rVV10 by our DFT code, on a shifted 2×2×2 mesh, with the ions' part from the harmonic modes at Γ. One soft mode can dominate that part in a cell.", "known_error": "These weren't themselves checked against measurements. In 356 oxide cells both constants were a median 2% above those of a method in VASP, whose static constant erred by about 25% against measured oxides. That one was 1.6 to 1.8 times too high for five of nine films with much La or Zr, and only 0.4 to 0.6 of the four highest measured constants, those of Nb₂O₅, SrTa₂O₆, LaLuO₃ and a bismuth borate.", "electronic_dielectric_constant": 3.09, "static_dielectric_constant": 11.4, "mean_born_charges_e": {"Hf": 4.66, "O": -2.02, "Si": 3.38, "Y": 3.71}}, "run_times": ["r²SCAN+rVV10 relaxation, perturbation theory with a field and Allen–Feldman sums in our DFT code (96 atoms): 515 s on 16 vCPUs (AMD EPYC)."]}